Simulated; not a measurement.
{"formula": "WMoTe3Se", "space_group": "P-6m2", "property": "a calculation that gave no result", "of": {"calculation": "an absorption spectrum with spin–orbit coupling", "settings": {"gap": "HSE06", "wavelength": 589, "thickness": 500}}, "method": {"name": "an absorption spectrum with spin–orbit coupling, for the crystal as relaxed in r²SCAN+rVV10", "program": "dft"}, "notes": ["The remaining notes are on the crystal's structure and ground state.", "The ground state's two gaps alone don't show whether spin–orbit coupling has inverted the bands.", "With spin–orbit coupling a gap in r²SCAN+rVV10 is usually too narrow, unless the bands are inverted, so it needn't be nearer the real one than the gap without."], "caution": "The crystal's structure or ground state is in some doubt; see the notes after the results.", "structure": {"cell": {"a": 3.478, "c": 27.853}, "sites": [["W", "2g", 0, 0, 0.2429], ["Mo", "1c", "1/3", "2/3", 0], ["Mo", "1d", "1/3", "2/3", 0.5], ["Te", "2g", 0, 0, 0.4347], ["Te", "2h", "1/3", "2/3", 0.1774], ["Te", "2h", "1/3", "2/3", 0.3083], ["Se", "2g", 0, 0, 0.0576]], "relaxed_in": "r²SCAN+rVV10", "starting_structure": "a calculated one from the Alexandria database"}, "ground_state": {"method": "r²SCAN+rVV10", "program": "dft", "energy_above_hull_meV_per_atom": 51, "magnetic_order": "none"}, "notes_on_the_results": {"notes": ["With spin–orbit coupling r²SCAN's bands have no gap, against 0.18 eV without it, and a metal's spectrum with the coupling hasn't been set up here.", "The remaining notes are on the crystal's structure and ground state.", "In r²SCAN+rVV10, a gap as narrow as this crystal's is often half the real one, or less."]}, "run_times": {"this_calculation": ["r²SCAN single point, 2 runs (12 atoms): 20 s (49 k-points) and 67 s (242 k-points) on 4 vCPUs (Intel Xeon).", "r²SCAN single point with band energies (12 atoms, 162 k-points, bands at 62 k-points): 27 s on 16 vCPUs (Intel Xeon).", "r²SCAN single point with band energies (12 atoms, 162 k-points, bands at 4 k-points): 31 s on 4 vCPUs (Intel Xeon).", "r²SCAN+SOC single point with band energies (12 atoms, 64 k-points, with a search for the band edges over many further k-points): 25 s on 16 vCPUs (Intel Xeon).", "Together these used 22 vCPU-minutes."]}}